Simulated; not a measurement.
{"formula": "CaMgIn2", "space_group": "Fm-3m", "property": "lattice thermal conductivity", "of": {"temperature_K": 300}, "method": {"name": "the phonons' Boltzmann equation with three-phonon, four-phonon and isotope scattering but none by electrons, and wave-like tunnelling between branches, on forces from r²SCAN", "program": "The DFT code, phono3py 4.13 and FourPhonon 1.3, with our own scripts for the force constants", "known_error": "In our test on six metals, against the lattice's part in published calculations that have the electrons' scattering, three came within 15% and three were about 2 to 4 times too high, and four carbides and nitrides that we checked for their high values were 4 to 9 times too high."}, "notes": ["Ca and Mg are ordered here on sites with like surroundings, over which a real sample may mix them at random. The conductivity is the ordered model's. Scattering by disorder is left out, so the disordered alloy's may be several times lower, above all where it mixes unlike masses.", "The conductivity is a mean over directions, for the perfect lattice as it is at 0 K, whether or not that survives to this temperature.", "The force constants were fitted to the forces in 72 randomly displaced supercells, without the long-range forces of Born charges, which need a gap.", "In r²SCAN the crystal has no gap, or one of under 0.1 eV. Heat that electrons carry, which is most of a good metal's, is left out, and so is their scattering of phonons. In our test, InAs, InSb and black phosphorus, whose calculated gaps are under 0.1 eV, came within 13% of their measured conductivities. Cu, TiC and θ-TaN came within 15% of the lattice's part in published calculations that have that scattering, but W was 4 times as high. Al was about 2 to 3.5 times as high as published even without it. TiN, HfN, TaC and NbC, which were checked for their high values, were 4 to 9 times as high as published lattice parts.", "The strongest bonds set the cubic forces' share, which says little of a loosely held atom.", "The carriers' medians are weighted by the heat that each mode carries, and that of the free path needn't be the product of the other two. These medians follow whichever modes still carry the heat, so more scattering can raise them.", "Branches are counted from the lowest at each wavevector.", "The phonons' mesh has 3,375 wavevectors, and a listed mode's share of the heat is that of all its equivalent wavevectors together. The modes nearest Γ also stand for the longer waves that the mesh misses, so their shares, and those of the lowest frequencies, depend on the mesh. The four-phonon rates are sampled at random, so the lifetime and share of a mode that is scattered mostly that way can be far off.", "Tunnelling between branches is in the conductivity, and is left out of the shares of the heat and of the medians.", "The heat capacity and the diffusivity too are the vibrations' alone.", "The supercells' electrons are smeared by 0.2 eV, which weakens any anomaly that comes from the Fermi surface.", "Wavevectors q are in the reciprocal axes of the conventional cell."], "caution": "Some of these results are doubtful; see the notes after them.", "structure": {"cell": {"a": 7.384}, "sites": [["Ca", "4a", 0, 0, 0], ["Mg", "4b", 0.5, 0.5, 0.5], ["In", "8c", 0.25, 0.25, 0.25]], "relaxed_in": "r²SCAN", "starting_structure": "a calculated one from the Alexandria database"}, "values": {"conductivity_W_per_m_K": 1.4, "isotopically_pure_conductivity_W_per_m_K": 1.4, "conductivity_in_100_nm_grains_W_per_m_K": 1.2, "frequency_below_which_heat_is_carried_in_100_nm_grains_cm-1": {"50%": 50, "90%": 87}, "percent_of_heat_by_the_lowest_three_branches_in_100_nm_grains": 78, "lattice_thermal_diffusivity_mm2_per_s": 0.89, "isochoric_heat_capacity_MJ_per_m3_K": 1.59, "heat_carriers": {"median_free_path_nm": 7.4, "median_speed_km_per_s": 1.6, "median_lifetime_ps": 4.5, "percent_of_heat_capacity_that_carries_half_the_heat": 2.9}, "frequency_below_which_heat_is_carried_cm-1": {"50%": 47, "90%": 85}, "percent_of_heat_by_frequency_cm-1": {"0 to 20": 12, "20 to 40": 30, "40 to 60": 26, "60 to 80": 17, "80 to 100": 8, "100 to 120": 0, "120 to 140": 0, "140 to 160": 1, "160 to 180": 3, "over 180": 3}, "percent_of_heat_by_branch": {"1": 20, "2": 22, "3": 38, "4": 5, "5": 6, "6": 2, "7 to 12": 7}, "modes_that_carry_the_most_heat": [{"branch": 3, "at": "q = (1/15, 1/15, 1/15)", "equivalent_wavevectors": 8, "frequency_cm-1": 20, "speed_km_per_s": 3.8, "lifetime_ps": 21, "percent_of_heat": 4.3}, {"branch": 3, "at": "q = (2/15, 0, 0)", "equivalent_wavevectors": 6, "frequency_cm-1": 20, "speed_km_per_s": 3.2, "lifetime_ps": 36, "percent_of_heat": 3.7}, {"branch": 3, "at": "q = (1/5, 1/15, 1/15)", "equivalent_wavevectors": 24, "frequency_cm-1": 36, "speed_km_per_s": 3.5, "lifetime_ps": 7.5, "percent_of_heat": 2.8}, {"branch": 3, "at": "q = (1/3, 1/5, 1/15)", "equivalent_wavevectors": 48, "frequency_cm-1": 60, "speed_km_per_s": 2.3, "lifetime_ps": 6.8, "percent_of_heat": 1.9}, {"branch": 3, "at": "q = (2/15, 2/15, 0)", "equivalent_wavevectors": 12, "frequency_cm-1": 31, "speed_km_per_s": 3.6, "lifetime_ps": 8.2, "percent_of_heat": 1.7}, {"branch": 1, "at": "q = (1/5, 1/15, 1/15)", "equivalent_wavevectors": 24, "frequency_cm-1": 17, "speed_km_per_s": 2.1, "lifetime_ps": 13, "percent_of_heat": 1.7}, {"branch": 3, "at": "q = (1/3, 1/15, 1/15)", "equivalent_wavevectors": 24, "frequency_cm-1": 51, "speed_km_per_s": 2.9, "lifetime_ps": 7.3, "percent_of_heat": 1.7}, {"branch": 3, "at": "q = (4/15, 2/15, 2/15)", "equivalent_wavevectors": 24, "frequency_cm-1": 53, "speed_km_per_s": 3.2, "lifetime_ps": 5.7, "percent_of_heat": 1.6}], "heat_capacity_weighted_anharmonic_linewidth_percent_of_frequency": 3.7, "cubic_forces_at_classical_thermal_displacements_percent_of_harmonic": 22, "four_phonon_percent_of_heat_carrying_phonons_scattering": 20, "tunnelling_percent_of_conductivity": 8}, "ground_state": {"method": "r²SCAN", "program": "dft", "energy_above_hull_meV_per_atom": 70, "magnetic_order": "none"}, "notes_on_the_results": {"notes": ["The conductivity would be 29% higher without four-phonon scattering, and 4% lower in the relaxation-time approximation.", "Our own correction for the longest sound waves, which phono3py's mesh samples poorly, gives 6% of the conductivity.", "The grains' walls are taken to scatter every phonon. The conductivity in grains includes 0.12 W/(m K) of tunnelling, which was calculated again with the walls' scattering added to the modes' widths.", "Tunnelling isn't calculated again for the mean values without four-phonon scattering and with one isotope of each element, but is held at 0.12 W/(m K).", "By the fitted force constants, the lowest optical mode at Γ is 78 cm⁻¹, with 100% of its kinetic energy on In; and the lowest mode of the waves that double the cell, at X, is 33 cm⁻¹, moving the atoms mostly across the wavevector, with 83% of its kinetic energy on In and 15% on Ca. Under 40 cm⁻¹ the fit can be off by tens of cm⁻¹, and can hide a weak instability. A mode can be low because its atoms are heavy, so these shares needn't show which atom is held most loosely.", "A separate calculation of its harmonic spectrum, by frozen waves, found no imaginary mode at its own wavevectors."]}, "run_times": {"this_property": ["Drawing of randomly displaced supercells: 1 s on 4 vCPUs (AMD EPYC).", "r²SCAN single point, 76 runs: from 9 s (16 atoms, 112 k-points) to 82 s (32 atoms, 56 k-points) on 16 vCPUs, summing to 46 min.", "phono3py and FourPhonon, phonon Boltzmann transport with three-phonon scattering and randomly sampled four-phonon processes, after a fit of force constants to given forces (4 atoms, 3,375 three-phonon q-points): 88 s on 16 vCPUs (Intel Xeon).", "Together these used 13 vCPU-hours."]}}